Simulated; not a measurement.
{"formula": "K2Cu(C2O4)2·4H2O", "space_group": "P2_1/c", "property": "Bader charges", "method": {"name": "r²SCAN+U+rVV10 (U = 3 eV on Cu), with Bader's analysis of the density", "program": "our DFT code", "known_error": "In our tests on over 100 crystals, our DFT code's and VASP's mean charges of an element differed by 0.01 e in the median, and by about 0.3 e at most, in perchlorates, where our DFT code's match a calculation with all the electrons."}, "notes": ["A Bader charge is not an oxidation state: in a salt it's usually smaller, and in an alloy it also counts how the atoms share the space.", "Our own script averages the atoms' charges, and gives any maximum of the density on a bond between two like atoms of a non-metal or metalloid to those atoms.", "The remaining notes are on the crystal's structure and ground state.", "In our tests on ten oxides and oxychlorides of divalent Cu, the gap in r²SCAN with a U missed measured ones by 0.4 eV on average, and was from 1.0 too narrow to 0.4 too wide.", "r²SCAN+U+rVV10 can choose the wrong magnetic order, or give one to a crystal that really has none."], "caution": "The crystal's structure or ground state is in some doubt; see the notes after the results.", "structure": {"cell": {"a": 3.608, "b": 14.604, "c": 11.073, "beta": 105.7}, "sites": [["K", "4e", 0.2568, 0.136, 0.5115], ["Cu", "2a", 0, 0, 0], ["H", "4e", 0.1754, 0.7126, 0.3378], ["H", "4e", 0.3544, 0.6815, 0.4722], ["H", "4e", 0.4692, 0.1292, 0.2588], ["H", "4e", 0.4725, 0.7324, 0.2007], ["C", "4e", 0.0534, 0.5226, 0.7474], ["C", "4e", 0.2244, 0.0973, 0.8245], ["O", "4e", 0.1362, 0.5193, 0.8625], ["O", "4e", 0.1785, 0.0323, 0.1765], ["O", "4e", 0.1887, 0.7288, 0.424], ["O", "4e", 0.3033, 0.0921, 0.9446], ["O", "4e", 0.359, 0.1543, 0.7664], ["O", "4e", 0.347, 0.6724, 0.1902]], "relaxed_in": "r²SCAN+U+rVV10 (U = 3 eV on Cu)", "starting_structure": "a calculated one from the Materials Project"}, "values": {"mean_charges_e": {"K": 0.89, "Cu": 1.24, "H": 0.62, "C": 1.74, "O": -1.24}, "mean_basin_volumes_Å3": {"K": 18.9, "Cu": 10.6, "H": 1.9, "C": 4.6, "O": 16.5}}, "ground_state": {"method": "r²SCAN+U+rVV10", "program": "our DFT code", "energy_above_hull_meV_per_atom": 49, "magnetic_order": "ferromagnetic", "kind_of_order_is_decided_in_this_method": false}, "notes_on_the_results": {"notes": ["The remaining notes are on the crystal's structure and ground state.", "The lowest calculated mixture of competing phases rests on the fitted energy of Cu, with which that metal's compounds are usually off by 0.1 eV for each of its atoms, and seldom by over 0.3. Alloys and other metal-rich compounds of Cu are left out in r²SCAN+U+rVV10, and one of them might lower the mixture.", "The magnetic order is undecided, since the lowest states are too close to rank with confidence."]}, "run_times": {"this_property": ["Our DFT code, r²SCAN+U+rVV10 single point with Bader charges (54 atoms, 72 k-points, spin-polarised): 1.8 min on 16 vCPUs (AMD EPYC)."]}}